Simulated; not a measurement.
{"formula": "Zn5Ga", "space_group": "P4/mmm", "property": "plasma frequency and Fermi velocity", "method": {"name": "r²SCAN", "program": "The DFT code and BoltzTraP2 26.3.1", "known_error": "In our tests on 28 metals, its plasma frequencies missed the measured ones by 13% in the median and were mostly too high, most of all in the magnets Fe and FeSn, at 1.7 and 2.6 times the measured."}, "notes": ["BoltzTraP2 interpolated the bands from 3600 irreducible k-points. The sums over the Fermi surface are at 300 K, without spin–orbit coupling. The plasma frequency is Drude's, unscreened. All electrons are taken to have one mean free path λ, which isn't calculated. Correlations that make electrons heavier are left out."], "values": {"plasma_frequency_eV": 10.22, "rms_fermi_velocity_1e5_m_per_s": 14.7, "resistivity_times_mean_free_path_1e-16_ohm_m2": 7.25, "lowest_plasma_frequency_eV": 9.25, "highest_plasma_frequency_eV": 10.68, "resistivity_times_mean_free_path_along_best_axis_1e-16_ohm_m2": 6.76, "resistivity_times_mean_free_path_along_worst_axis_1e-16_ohm_m2": 8.47}, "structure": {"cell": {"a": 2.762, "c": 11.675}, "sites": [["Zn", "1a", 0, 0, 0], ["Zn", "2g", 0, 0, 0.3202], ["Zn", "2h", 0.5, 0.5, 0.1596], ["Ga", "1d", 0.5, 0.5, 0.5]], "relaxed_in": "r²SCAN", "starting_structure": "a calculated one from the Alexandria database"}, "ground_state": {"method": "r²SCAN", "program": "dft", "energy_above_hull_meV_per_atom": 51, "magnetic_order": "none"}, "notes_on_the_results": {"notes": ["The plasma frequency is 10.68 eV in the ab plane and 9.25 along c, with a root mean square of 10.22. On their own k-mesh, these sums have 0.28 states per eV and atom at the Fermi level.", "The resistivity times λ is 6.76 × 10⁻¹⁶ Ω m² in the ab plane and 8.47 along c, with a harmonic mean of 7.25."]}, "run_times": {"this_property": ["r²SCAN single point with band energies, 6 runs (6 atoms, 484 k-points): from 14 s (bands at 98 k-points) to 28 s (bands at 320 k-points) on 4 vCPUs (AMD EPYC), summing to 2.2 min.", "r²SCAN single point with band energies, 7 runs (6 atoms, 484 k-points): from 6 s (bands at 546 k-points) to 9 s (bands at 900 k-points) on 16 vCPUs (AMD EPYC), summing to 55 s.", "BoltzTraP2, band interpolation and Boltzmann transport, 4 runs (6 atoms, 8 bands): from 13 s (98 irreducible k-points) to 18 s (1,377 irreducible k-points) on 4 vCPUs (AMD EPYC), summing to 62 s.", "BoltzTraP2, band interpolation and Boltzmann transport (6 atoms, 8 bands, 3,600 irreducible k-points): 70 s on 32 vCPUs (Intel Xeon).", "Together these used 65 vCPU-minutes."]}}